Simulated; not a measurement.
{"series": "A free film of polar orthorhombic (Pca2₁) Hf0.5Zr0.5O2 with (010) faces, 8 layers of cations thick, at its crystal's own lattice, with both faces ended alike", "what_changes": "the ending", "about": "These values are gathered from the members' own records, and the series may have further members that aren't given here. A pair of members is compared in the methods that have both. The methods disagree on it if two put it in opposite orders, each by more than any stated margin, and it's otherwise too close to tell if one is within that margin. Signs are counted likewise. A percentage is null where the mean size is within the margin. Agreement between methods doesn't show that they're right.", "quantities": [{"quantity": "the film's gap, in eV", "methods_and_checks": [{"for": ["bare"], "about": "Single points, in VASP unless another code is named, on r²SCAN+rVV10 structures that the learned potential PET-MAD searched, at 0 K with static nuclei. One-shot HSE06 is HSE06's energy and levels on r²SCAN+rVV10's orbitals, without self-consistency. The crystals' ionisation energies in HSE06, one-shot or self-consistent, against 9 from photoemission on oxides and GaN: 7% off on average (our mark is 10%), and 3 are too large in size; the changes between them are 71% off (mark 50%), and 24 of 27 go the right way. This missed our marks. A search with twice the effort, from another seed, found a lower form, by over 0.02 J/m², in 0 of 40 bare films that keep their phase. The largest gain was 0.00 J/m², or 0% of their mean surface energy. The records give the forms so found, but a film with no such start may have missed as much. One-shot gaps are wider than self-consistent ones by 10% in TiO2, 32% in CeO2, and within 5% of them in our other compounds that had both."}, {"for": ["2 × (H2O taken up) on each face"], "about": "Single points, in VASP unless another code is named, on r²SCAN+rVV10 structures that the learned potential PET-MAD searched, at 0 K with static nuclei. One-shot HSE06 is HSE06's energy and levels on r²SCAN+rVV10's orbitals, without self-consistency. The crystals' ionisation energies in HSE06, one-shot or self-consistent, against 9 from photoemission on oxides and GaN: 7% off on average (our mark is 10%), and 3 are too large in size; the changes between them are 71% off (mark 50%), and 24 of 27 go the right way. This missed our marks. A search with twice the effort, from another seed, found a lower form, by over 0.02 J/m², in 3 of 34 films with an ending or moved ions that keep their phase. The largest gain was 0.09 J/m², or 8% of their mean surface energy. The records give the forms so found, but a film with no such start may have missed as much. With hydrogen on the faces, the levels depend on which of several nearly tied arrangements is lowest. In 33 of our first 94 watered films with several forms, those within 0.1 eV of each other differed by over 0.5 eV in the vacuum's step, and by up to 1.9 eV, or 30% of an ionisation energy. One-shot gaps are wider than self-consistent ones by 10% in TiO2, 32% in CeO2, and within 5% of them in our other compounds that had both."}, {"for": ["2 × (O replaced by 2 F) on each face"], "about": "Single points, in VASP unless another code is named, on r²SCAN+rVV10 structures that the learned potential PET-MAD searched, at 0 K with static nuclei. One-shot HSE06 is HSE06's energy and levels on r²SCAN+rVV10's orbitals, without self-consistency. The crystals' ionisation energies in HSE06, one-shot or self-consistent, against 9 from photoemission on oxides and GaN: 7% off on average (our mark is 10%), and 3 are too large in size; the changes between them are 71% off (mark 50%), and 24 of 27 go the right way. This missed our marks. A search with twice the effort, from another seed, found a lower form, by over 0.02 J/m², in 3 of 34 films with an ending or moved ions that keep their phase. The largest gain was 0.09 J/m², or 8% of their mean surface energy. The records give the forms so found, but a film with no such start may have missed as much. One-shot gaps are wider than self-consistent ones by 10% in TiO2, 32% in CeO2, and within 5% of them in our other compounds that had both."}], "members": [{"member": "bare", "note": "A film that we count as having left this phase is 0.12 J/m² lower in r²SCAN+rVV10. Any faces with which it leaves its phase are passed over, so its faces needn't be those that it has at other thicknesses.", "r²SCAN+rVV10": 4.19, "one-shot HSE06": 5.35, "HSE06": 5.25}, {"member": "2 × (H2O taken up) on each face", "note": "The bare film that its change counts from is only metastable, 0.12 J/m² over one that has left the phase, in r²SCAN+rVV10.", "r²SCAN+rVV10": 4.59, "one-shot HSE06": 5.82, "HSE06": 5.73}, {"member": "2 × (O replaced by 2 F) on each face", "note": "It lies on another cut of the crystal than the one that breaks the fewest bonds, on which it ended higher or left its phase. Like films may lie on either cut, and a difference between them can be mainly due to that. The bare film that its change counts from lies on another cut of the crystal, so that change includes rearranging the film from one cut to the other. The bare film that its change counts from is only metastable, 0.12 J/m² over one that has left the phase, in r²SCAN+rVV10.", "r²SCAN+rVV10": 4.59, "one-shot HSE06": 5.83, "HSE06": 5.74}], "agreement": {"margin": 0.05, "all methods": {"on_each_member's_sign": {"agree": 3, "disagree": 0}, "on_each_pair's_order": {"agree": 2, "disagree": 0, "too_close_to_tell": 1}}, "one-shot HSE06 against r²SCAN+rVV10": {"on_each_member's_sign": {"agree": 3, "disagree": 0}, "on_each_pair's_order": {"agree": 2, "disagree": 0, "too_close_to_tell": 1}, "mean_difference": 1.21, "mean_absolute_difference_as_percent_of_the_mean_size": 27.2, "mean_absolute_difference_in_changes_between_members_as_percent_of_their_mean_size": 20.0}, "HSE06 against r²SCAN+rVV10": {"on_each_member's_sign": {"agree": 3, "disagree": 0}, "on_each_pair's_order": {"agree": 2, "disagree": 0, "too_close_to_tell": 1}, "mean_difference": 1.12, "mean_absolute_difference_as_percent_of_the_mean_size": 25.1, "mean_absolute_difference_in_changes_between_members_as_percent_of_their_mean_size": 22.5}}}, {"quantity": "the crystal's ionisation energy through the film's faces, as their mean, in eV", "methods_and_checks": [{"for": ["bare"], "about": "Single points, in VASP unless another code is named, on r²SCAN+rVV10 structures that the learned potential PET-MAD searched, at 0 K with static nuclei. One-shot HSE06 is HSE06's energy and levels on r²SCAN+rVV10's orbitals, without self-consistency. The crystals' ionisation energies in HSE06, one-shot or self-consistent, against 9 from photoemission on oxides and GaN: 7% off on average (our mark is 10%), and 3 are too large in size; the changes between them are 71% off (mark 50%), and 24 of 27 go the right way. This missed our marks. A search with twice the effort, from another seed, found a lower form, by over 0.02 J/m², in 0 of 40 bare films that keep their phase. The largest gain was 0.00 J/m², or 0% of their mean surface energy. The records give the forms so found, but a film with no such start may have missed as much. One-shot gaps are wider than self-consistent ones by 10% in TiO2, 32% in CeO2, and within 5% of them in our other compounds that had both."}, {"for": ["2 × (H2O taken up) on each face"], "about": "Single points, in VASP unless another code is named, on r²SCAN+rVV10 structures that the learned potential PET-MAD searched, at 0 K with static nuclei. One-shot HSE06 is HSE06's energy and levels on r²SCAN+rVV10's orbitals, without self-consistency. The crystals' ionisation energies in HSE06, one-shot or self-consistent, against 9 from photoemission on oxides and GaN: 7% off on average (our mark is 10%), and 3 are too large in size; the changes between them are 71% off (mark 50%), and 24 of 27 go the right way. This missed our marks. A search with twice the effort, from another seed, found a lower form, by over 0.02 J/m², in 3 of 34 films with an ending or moved ions that keep their phase. The largest gain was 0.09 J/m², or 8% of their mean surface energy. The records give the forms so found, but a film with no such start may have missed as much. With hydrogen on the faces, the levels depend on which of several nearly tied arrangements is lowest. In 33 of our first 94 watered films with several forms, those within 0.1 eV of each other differed by over 0.5 eV in the vacuum's step, and by up to 1.9 eV, or 30% of an ionisation energy. One-shot gaps are wider than self-consistent ones by 10% in TiO2, 32% in CeO2, and within 5% of them in our other compounds that had both."}, {"for": ["2 × (O replaced by 2 F) on each face"], "about": "Single points, in VASP unless another code is named, on r²SCAN+rVV10 structures that the learned potential PET-MAD searched, at 0 K with static nuclei. One-shot HSE06 is HSE06's energy and levels on r²SCAN+rVV10's orbitals, without self-consistency. The crystals' ionisation energies in HSE06, one-shot or self-consistent, against 9 from photoemission on oxides and GaN: 7% off on average (our mark is 10%), and 3 are too large in size; the changes between them are 71% off (mark 50%), and 24 of 27 go the right way. This missed our marks. A search with twice the effort, from another seed, found a lower form, by over 0.02 J/m², in 3 of 34 films with an ending or moved ions that keep their phase. The largest gain was 0.09 J/m², or 8% of their mean surface energy. The records give the forms so found, but a film with no such start may have missed as much. One-shot gaps are wider than self-consistent ones by 10% in TiO2, 32% in CeO2, and within 5% of them in our other compounds that had both."}], "members": [{"member": "bare", "note": "A film that we count as having left this phase is 0.12 J/m² lower in r²SCAN+rVV10. Any faces with which it leaves its phase are passed over, so its faces needn't be those that it has at other thicknesses.", "r²SCAN+rVV10": 7.68, "one-shot HSE06": 8.43, "HSE06": 8.43}, {"member": "2 × (H2O taken up) on each face", "note": "The bare film that its change counts from is only metastable, 0.12 J/m² over one that has left the phase, in r²SCAN+rVV10.", "r²SCAN+rVV10": 7.2, "one-shot HSE06": 7.95, "HSE06": 7.99}, {"member": "2 × (O replaced by 2 F) on each face", "note": "It lies on another cut of the crystal than the one that breaks the fewest bonds, on which it ended higher or left its phase. Like films may lie on either cut, and a difference between them can be mainly due to that. The bare film that its change counts from lies on another cut of the crystal, so that change includes rearranging the film from one cut to the other. The bare film that its change counts from is only metastable, 0.12 J/m² over one that has left the phase, in r²SCAN+rVV10.", "r²SCAN+rVV10": 8.06, "one-shot HSE06": 8.81, "HSE06": 8.86}], "agreement": {"margin": 0.05, "all methods": {"on_each_member's_sign": {"agree": 3, "disagree": 0}, "on_each_pair's_order": {"agree": 3, "disagree": 0}}, "one-shot HSE06 against r²SCAN+rVV10": {"on_each_member's_sign": {"agree": 3, "disagree": 0}, "on_each_pair's_order": {"agree": 3, "disagree": 0}, "mean_difference": 0.75, "mean_absolute_difference_as_percent_of_the_mean_size": 9.8, "mean_absolute_difference_in_changes_between_members_as_percent_of_their_mean_size": 0.0}, "HSE06 against r²SCAN+rVV10": {"on_each_member's_sign": {"agree": 3, "disagree": 0}, "on_each_pair's_order": {"agree": 3, "disagree": 0}, "mean_difference": 0.78, "mean_absolute_difference_as_percent_of_the_mean_size": 10.2, "mean_absolute_difference_in_changes_between_members_as_percent_of_their_mean_size": 5.8}}}, {"quantity": "the mean surface stress, in N/m", "methods_and_checks": [{"for": ["bare"], "about": "Single points, in VASP unless another code is named, on r²SCAN+rVV10 structures that the learned potential PET-MAD searched, at 0 K with static nuclei. One-shot HSE06 is HSE06's energy and levels on r²SCAN+rVV10's orbitals, without self-consistency. It hasn't been checked against measurements. A search with twice the effort, from another seed, found a lower form, by over 0.02 J/m², in 0 of 40 bare films that keep their phase. The largest gain was 0.00 J/m², or 0% of their mean surface energy. The records give the forms so found, but a film with no such start may have missed as much."}, {"for": ["2 × (H2O taken up) on each face", "2 × (O replaced by 2 F) on each face"], "about": "Single points, in VASP unless another code is named, on r²SCAN+rVV10 structures that the learned potential PET-MAD searched, at 0 K with static nuclei. One-shot HSE06 is HSE06's energy and levels on r²SCAN+rVV10's orbitals, without self-consistency. It hasn't been checked against measurements. A search with twice the effort, from another seed, found a lower form, by over 0.02 J/m², in 3 of 34 films with an ending or moved ions that keep their phase. The largest gain was 0.09 J/m², or 8% of their mean surface energy. The records give the forms so found, but a film with no such start may have missed as much."}], "members": [{"member": "bare", "note": "A film that we count as having left this phase is 0.12 J/m² lower in r²SCAN+rVV10. Any faces with which it leaves its phase are passed over, so its faces needn't be those that it has at other thicknesses.", "r²SCAN+rVV10": -0.56}, {"member": "2 × (H2O taken up) on each face", "note": "The bare film that its change counts from is only metastable, 0.12 J/m² over one that has left the phase, in r²SCAN+rVV10.", "r²SCAN+rVV10": -1.35}, {"member": "2 × (O replaced by 2 F) on each face", "note": "It lies on another cut of the crystal than the one that breaks the fewest bonds, on which it ended higher or left its phase. Like films may lie on either cut, and a difference between them can be mainly due to that. The bare film that its change counts from lies on another cut of the crystal, so that change includes rearranging the film from one cut to the other. The bare film that its change counts from is only metastable, 0.12 J/m² over one that has left the phase, in r²SCAN+rVV10.", "r²SCAN+rVV10": 0.6}]}, {"quantity": "the polar shift in the film's middle, as a percentage of the crystal's", "methods_and_checks": [{"for": ["bare"], "about": "Single points, in VASP unless another code is named, on r²SCAN+rVV10 structures that the learned potential PET-MAD searched, at 0 K with static nuclei. One-shot HSE06 is HSE06's energy and levels on r²SCAN+rVV10's orbitals, without self-consistency. It hasn't been checked against measurements. A search with twice the effort, from another seed, found a lower form, by over 0.02 J/m², in 0 of 40 bare films that keep their phase. The largest gain was 0.00 J/m², or 0% of their mean surface energy. The records give the forms so found, but a film with no such start may have missed as much."}, {"for": ["2 × (H2O taken up) on each face"], "about": "Single points, in VASP unless another code is named, on r²SCAN+rVV10 structures that the learned potential PET-MAD searched, at 0 K with static nuclei. One-shot HSE06 is HSE06's energy and levels on r²SCAN+rVV10's orbitals, without self-consistency. It hasn't been checked against measurements. A search with twice the effort, from another seed, found a lower form, by over 0.02 J/m², in 3 of 34 films with an ending or moved ions that keep their phase. The largest gain was 0.09 J/m², or 8% of their mean surface energy. The records give the forms so found, but a film with no such start may have missed as much. With hydrogen on the faces, the levels depend on which of several nearly tied arrangements is lowest. In 33 of our first 94 watered films with several forms, those within 0.1 eV of each other differed by over 0.5 eV in the vacuum's step, and by up to 1.9 eV, or 30% of an ionisation energy."}, {"for": ["2 × (O replaced by 2 F) on each face"], "about": "Single points, in VASP unless another code is named, on r²SCAN+rVV10 structures that the learned potential PET-MAD searched, at 0 K with static nuclei. One-shot HSE06 is HSE06's energy and levels on r²SCAN+rVV10's orbitals, without self-consistency. It hasn't been checked against measurements. A search with twice the effort, from another seed, found a lower form, by over 0.02 J/m², in 3 of 34 films with an ending or moved ions that keep their phase. The largest gain was 0.09 J/m², or 8% of their mean surface energy. The records give the forms so found, but a film with no such start may have missed as much."}], "members": [{"member": "bare", "note": "A film that we count as having left this phase is 0.12 J/m² lower in r²SCAN+rVV10. Any faces with which it leaves its phase are passed over, so its faces needn't be those that it has at other thicknesses.", "r²SCAN+rVV10": 102.0}, {"member": "2 × (H2O taken up) on each face", "note": "The bare film that its change counts from is only metastable, 0.12 J/m² over one that has left the phase, in r²SCAN+rVV10.", "r²SCAN+rVV10": 102.0}, {"member": "2 × (O replaced by 2 F) on each face", "note": "It lies on another cut of the crystal than the one that breaks the fewest bonds, on which it ended higher or left its phase. Like films may lie on either cut, and a difference between them can be mainly due to that. The bare film that its change counts from lies on another cut of the crystal, so that change includes rearranging the film from one cut to the other. The bare film that its change counts from is only metastable, 0.12 J/m² over one that has left the phase, in r²SCAN+rVV10.", "r²SCAN+rVV10": 99.0}]}]}